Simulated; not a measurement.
{"formula": "K4CuV5O15Cl", "space_group": "P4", "property": "refractive index and optical absorption", "method": {"name": "r²SCAN by independent particles, moved to HSE06's gap, without excitons, local fields, phonons or spin–orbit coupling", "program": "dft", "known_error": "We have no test on magnets, and in our tests on 54 other crystals with direct gaps over 1.2 eV, it missed the refractive index measured below the gap by 3% on average."}, "notes": ["The onsets share the error of HSE06's gap. In our tests on nine magnetic oxides of copper, HSE06's gap was always wider than the measured one, by 1.4 eV on average.", "The remaining notes are on the crystal's structure and ground state.", "r²SCAN can choose the wrong magnetic order, or give one to a crystal that really has none."], "caution": "Some of these results are doubtful; see the notes after them.", "values": {"refractive_index_at_long_wavelengths": 1.87, "electronic_permittivity": 3.51, "refractive_index_at_589_nm": 1.93, "refractive_index_at_589_nm_by_polarisation": {"across c": 1.95, "along c": 1.9}, "birefringence_at_long_wavelengths": 0.019, "birefringence_at_589_nm": 0.042, "abbe_number": null, "onset_of_direct_absorption_at_1_per_μm_eV": 3.53, "onset_above_band_gap_eV": 1.22, "onset_of_direct_absorption_at_10_per_μm_eV": 4.4, "direct_absorption_at_589_nm_per_μm": 0, "efficiency_of_an_ideal_solar_cell_0.5_μm_thick_by_direct_absorption_percent": 3.9}, "structure": {"cell": {"a": 8.841, "c": 5.466}, "sites": [["K", "4d", 0.1533, 0.3149, 0], ["Cu", "1a", 0, 0, 0.4069], ["V", "1b", 0.5, 0.5, 0.4377], ["V", "4d", 0.138, 0.6303, 0.4703], ["O", "1b", 0.5, 0.5, 0.7268], ["O", "2c", 0, 0.5, 0.3507], ["O", "4d", 0.0929, 0.8028, 0.3686], ["O", "4d", 0.1396, 0.622, 0.7687], ["O", "4d", 0.3143, 0.5836, 0.3455], ["Cl", "1a", 0, 0, 0.8707]], "relaxed_in": "r²SCAN", "starting_structure": "a measured one from the Crystallography Open Database"}, "ground_state": {"method": "r²SCAN", "program": "dft", "energy_above_hull_meV_per_atom": 0, "magnetic_order": "ferromagnetic", "kind_of_order_is_decided_in_this_method": false}, "notes_on_the_results": {"notes": ["Every transition is moved up by 1.67 eV, which makes the least direct gap 2.32 eV, as in HSE06. That is also its band gap, to within 0.02 eV.", "The transition across r²SCAN's least direct gap, at Z, is forbidden or nearly so: its Kane energy 2|p|²/m is under 0.01 eV. No transition at that point up to 3.0 eV higher has a mean Kane energy of 1 eV.", "Direct absorption that is under 1 per μm, but can still matter in a thick piece, begins at the least direct gap of 2.32 eV.", "Some polarisation reaches 1 per μm at 3.53 eV, and at 3.78 eV all of them do, a spread of 0.25 eV. By axis, it is first reached at 3.53 eV across c and 3.78 eV along c. In between, the strongest absorption falls back to 0.47 per μm, at 3.69 eV.", "Up to 9 eV, the mean ε₂, smoothed, has a peak of 4.3 at 6.7 eV.", "The mean index rises by 0.0361 from 656 to 486 nm, for an Abbe number of 25.9, which doesn't count, since the crystal absorbs at or near those wavelengths.", "Sunlight (AM1.5G) offers 8.7 mA/cm² above the band gap of 2.31 eV, of which a film 500 nm thick on a mirror, with no reflection at its front, absorbs 2.1. With only the radiative loss of a perfect absorber with that gap, a film's efficiency would be 3.9%. That is as uncertain as the absorption near the edge.", "The shift exceeds the gap that it corrects, so the strength of the absorption near the edge is uncertain. Where that absorption is strong, the index is uncertain too, even at long wavelengths. In a magnet one shift for all transitions is crude, and those within an ion's own shell, which colour many such crystals, are missing.", "The remaining notes are on the crystal's structure and ground state.", "The magnetic order is undecided, since the lowest states are too close to rank with confidence.", "The gap depends on the order: in r²SCAN and on the same k-points, another state, with opposed spins and no net moment, has a gap that is 0.20 eV wider.", "Without a U, the gap in r²SCAN of a compound with moments on an open d shell can be several times too narrow."]}, "run_times": {"this_property": ["HSE06 single point (26 atoms, 16 k-points, spin-polarised): 48 s on 16 vCPUs (AMD EPYC).", "r²SCAN single point with independent-particle optics, 2 runs (26 atoms, 90 k-points, spin-polarised): 60 s (1 k-point for the optics, 60 empty bands) and 14 min (112 empty bands) on 16 vCPUs (AMD EPYC).", "Together these used 4.2 vCPU-hours."]}}